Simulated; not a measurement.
{"material": "amorphous Sb₅₆Te₄₄", "family": "selector and phase-change alloys", "design": {"base": "Te", "second": "Sb", "second_percent": 56, "third": null, "third_percent": 0, "fourth": null, "fourth_percent": 0}, "nominal_atomic_percent": {"Sb": 56.0, "Te": 44.0}, "method": "One cell of this glass, which learned potentials quenched from the melt and DFT then relaxed. One cell's values scatter about the glass's. The melts were cooled under a load, which was chosen to bring six trial glasses near their measured densities. So fast a quench leaves more disorder than a real glass has, and the composition may really crystallise or unmix. VASP then calculated the cells in r²SCAN+rVV10 at one k-point, without spin. A learned potential proposes how the ions follow a strain or a field, and directions in which it slides are pinned. That can leave one cell's modulus a fifth too high. The moduli are Voigt's averages, an upper bound. Neighbours are counted within 0.4 Å of the sum of their covalent radii but not across four-membered rings, and their means are over the atoms. The mean bond length averages each kind of bond's median. The formation energy is from the elements' crystals and molecules, with no correction. The electrons' responses are plain r²SCAN's. The spectrum is of independent electrons on a finer mesh, with the empty bands raised by HSE06's shift. Tauc's line is fitted where α is 100,000 to 400,000 per cm. The index is at 1550 nm, from that spectrum alone. The index leaves out the defects' absorption, below the Tauc gap or under 0.25 eV in r²SCAN. A nearly gapless cell's index can be a fifth from the others'.", "check_against_measurements": {"summary": "Against measurements on chalcogenide films and glasses, this method's mean error, and its root-mean-square error in a change, were: density 3% low and 4% (32 cases, and 1 with no value); Young's modulus 14% low and 20% (32 cases); index 7% high and 11% (18 cases); dielectric constant κ 4% high and 24% (8 cases, and 2 with no value); Tauc gap 22% low and 29% (27 cases). Over amorphous materials of all sorts, they were 1% high and 2% for 50 bond lengths, and 1% high and 13% for 53 coordination numbers. Between like materials the Tauc gap did no better than predicting no change. There were too few cases to judge dielectric constant κ. No formation energy or thermal conductivity was compared.", "properties": {"density": {"bar": "met", "least_change_taken_as_resolved": "10%"}, "Young's modulus": {"bar": "missed, with an error in a change of 20%, against a bar of 13% and 44% for predicting no change", "least_change_taken_as_resolved": "22%"}, "refractive index": {"bar": "missed, with an error in a change of 11%, against a bar of 3.5% and 22% for predicting no change", "least_change_taken_as_resolved": "13%"}, "mean bond length": {"bar": "missed, with an error in a change of 2.7% among films, against a bar of 2% and 22% for predicting no change", "least_change_taken_as_resolved": "4%"}, "mean coordination number": {"bar": "missed, with an error in a change of 13% (15% among films), against a bar of 10% and 69% for predicting no change", "least_change_taken_as_resolved": "17%"}}, "failed": {"Tauc gap, between like materials": "an error in a change of 29%, against a bar of 9% and 24% for predicting no change"}}, "atoms_in_the_cell": {"Sb": 56, "Te": 44}, "density_g_per_cm3": 5.994, "youngs_modulus_gpa": 24.977, "mean_coordination": 2.68, "mean_bond_length_angstrom": 2.896, "formation_energy_ev_per_atom": 0.041, "bulk_modulus_gpa": 19.153, "shear_modulus_gpa": 9.736, "failures": [], "structure_from_the_learned_potential": {"cubic_cell_side_angstrom": 14.855, "positions_angstrom": {"Sb": [[5.155, 14.076, 10.365], [7.453, 12.388, 6.501], [14.232, 6.114, 3.696], [10.942, 0.586, 0.281], [5.847, 3.56, 3.137], [12.788, 9.052, 1.166], [1.488, 10.05, 7.439], [8.675, 3.444, 8.7], [7.35, 5.551, 6.843], [11.031, 4.809, 1.231], [12.531, 3.893, 4.586], [10.444, 11.881, 11.431], [6.965, 14.608, 1.368], [12.519, 1.962, 8.268], [10.808, 10.572, 5.079], [2.475, 2.742, 11.786], [1.241, 11.612, 0.587], [14.256, 13.782, 1.064], [1.273, 3.726, 2.284], [6.777, 5.57, 14.379], [11.603, 14.825, 4.51], [3.056, 13.289, 2.158], [13.751, 1.535, 3.309], [3.155, 6.526, 8.5], [14.487, 3.396, 6.642], [12.879, 7.17, 6.015], [0.737, 0.973, 5.507], [12.012, 10.71, 9.249], [6.75, 9.472, 7.522], [8.669, 1.191, 11.462], [9.891, 3.037, 13.971], [3.64, 10.202, 4.73], [0.11, 12.083, 10.752], [12.411, 12.312, 3.34], [3.81, 10.596, 12.063], [3.476, 9.667, 14.82], [12.384, 12.591, 13.98], [10.768, 8.058, 9.29], [0.146, 8.867, 9.721], [0.047, 10.408, 2.954], [6.221, 12.15, 12.685], [0.736, 4.624, 13.148], [4.547, 12.855, 6.352], [7.576, 10.252, 14.593], [13.684, 14.583, 11.676], [6.453, 1.735, 7.487], [7.872, 7.283, 3.293], [13.91, 2.852, 14.662], [10.823, 11.287, 1.194], [13.167, 6.311, 14.774], [1.26, 12.853, 8.213], [2.584, 5.533, 0.321], [13.594, 4.897, 10.722], [8.385, 8.214, 11.066], [6.111, 4.293, 10.477], [7.708, 0.3, 5.337]], "Te": [[2.356, 13.052, 12.221], [0.869, 0.698, 14.25], [12.295, 6.952, 12.149], [9.177, 6.866, 0.656], [8.811, 14.068, 13.7], [5.949, 8.248, 13.37], [5.139, 11.424, 2.603], [9.302, 8.175, 6.879], [7.774, 14.283, 9.251], [5.995, 7.068, 9.322], [1.83, 4.892, 4.748], [1.568, 12.433, 4.576], [11.343, 7.753, 3.408], [3.659, 2.604, 1.321], [2.08, 8.394, 3.238], [0.003, 6.409, 8.17], [2.262, 7.452, 11.024], [3.131, 3.713, 9.115], [0.418, 1.425, 10.01], [8.649, 4.76, 4.294], [4.753, 14.017, 14.556], [5.589, 7.916, 5.419], [8.279, 11.385, 3.946], [13.878, 10.302, 13.401], [9.953, 9.438, 13.219], [9.721, 1.164, 2.751], [3.905, 0.413, 7.888], [5.807, 1.568, 11.951], [8.521, 5.129, 11.929], [5.013, 3.93, 6.146], [4.213, 11.226, 8.674], [10.626, 12.311, 7.36], [7.13, 2.608, 0.546], [11.448, 4.639, 8.774], [1.29, 7.991, 14.289], [4.337, 5.094, 12.625], [13.803, 14.073, 6.879], [5.34, 0.485, 3.784], [11.274, 14.474, 10.158], [10.102, 1.844, 6.684], [12.308, 2.725, 12.296], [13.74, 9.842, 6.143], [5.345, 6.339, 2.182], [7.839, 10.963, 10.282]]}}, "structure_relaxed_by_dft": {"cubic_cell_side_angstrom": 15.102, "positions_angstrom": {"Sb": [[5.339, 14.433, 10.863], [7.682, 13.029, 6.722], [14.497, 6.042, 3.75], [11.209, 0.77, 0.368], [5.861, 3.628, 3.047], [13.105, 9.248, 1.042], [1.434, 10.067, 7.625], [9.227, 3.451, 8.657], [7.732, 5.44, 6.81], [11.103, 5.014, 1.209], [12.815, 3.89, 4.845], [9.783, 12.065, 11.433], [7.081, 14.977, 1.509], [13.04, 1.714, 8.354], [10.951, 10.853, 5.332], [2.572, 2.862, 12.012], [1.301, 11.832, 0.784], [14.454, 13.946, 1.095], [1.406, 4.033, 1.982], [6.966, 5.709, 14.472], [11.827, 14.982, 4.545], [3.098, 13.445, 2.381], [13.838, 1.594, 3.331], [2.848, 6.385, 8.626], [14.873, 3.357, 6.774], [13.041, 7.329, 5.891], [0.783, 1.042, 5.357], [11.841, 10.914, 9.712], [6.749, 9.358, 7.438], [9.157, 1.1, 11.775], [10.121, 3.18, 14.229], [3.763, 10.193, 4.778], [0.215, 12.307, 10.989], [12.602, 12.434, 3.436], [3.912, 10.967, 12.455], [3.529, 9.865, 0.032], [12.559, 12.8, 14.271], [10.652, 8.254, 9.453], [0.244, 8.932, 10.053], [0.097, 10.511, 3.108], [6.243, 12.603, 13.051], [0.75, 4.806, 13.173], [4.741, 13.039, 6.41], [7.656, 10.147, 15.026], [14.003, 14.797, 11.898], [6.425, 1.749, 7.718], [7.957, 7.372, 3.259], [14.262, 3.029, 14.862], [11.042, 11.387, 1.232], [13.199, 6.466, 14.909], [1.485, 12.876, 8.388], [2.597, 5.877, 0.035], [13.542, 4.924, 10.946], [8.201, 8.31, 11.189], [6.379, 3.99, 10.671], [7.79, 0.554, 5.477]], "Te": [[2.35, 13.324, 12.563], [0.831, 0.764, 14.621], [12.162, 6.979, 12.33], [9.304, 7.178, 0.612], [9.115, 14.437, 14.078], [5.947, 8.385, 13.614], [5.172, 11.518, 2.588], [9.413, 8.374, 6.934], [7.986, 14.525, 9.701], [6.194, 7.266, 9.287], [1.972, 4.838, 4.573], [1.565, 12.473, 4.708], [11.601, 7.973, 3.468], [3.711, 2.678, 1.219], [2.066, 8.445, 3.382], [15.038, 6.527, 8.457], [2.492, 7.57, 11.168], [3.169, 3.631, 9.314], [0.44, 1.498, 10.276], [8.818, 4.806, 4.186], [4.837, 14.383, 14.929], [5.525, 7.833, 5.368], [8.353, 11.647, 4.329], [13.937, 10.468, 13.515], [9.947, 9.867, 13.339], [9.916, 1.138, 2.828], [3.92, 0.4, 7.527], [6.181, 1.636, 12.411], [8.643, 5.187, 11.992], [5.301, 3.981, 6.346], [4.171, 11.61, 8.836], [10.981, 12.615, 7.599], [7.344, 2.705, 0.655], [11.782, 4.772, 8.638], [1.274, 8.282, 14.378], [4.597, 5.142, 12.565], [14.134, 14.466, 6.875], [5.426, 0.504, 3.839], [11.597, 14.643, 10.452], [10.454, 1.602, 6.867], [12.474, 2.69, 12.564], [13.889, 9.977, 6.443], [5.532, 6.392, 2.045], [7.406, 10.932, 10.308]]}}, "run_times": ["melt and quench on a learned NEP in LAMMPS, and an anneal on PET-MAD-S 1.6, 6 runs (100 atoms): 803 to 1,059 s each on 4 vCPUs (Intel Xeon).", "r²SCAN+rVV10 relaxation in VASP, 6 runs (100 atoms): 669 to 1,993 s each on 16 vCPUs (AMD EPYC).", "r²SCAN response to a field in VASP, with no result, 2 runs: 151 to 11,154 s each on 16 vCPUs (AMD EPYC).", "r²SCAN+rVV10 elastic constants in VASP, 6 runs (100 atoms): 903 to 1,572 s each on 16 vCPUs (AMD EPYC, Intel Xeon).", "HSE06 levels in VASP, 4 runs (100 atoms): 135 to 190 s each on 16 vCPUs (AMD EPYC, Intel Xeon).", "r²SCAN optical spectrum in VASP, 4 runs (100 atoms): 480 to 791 s each on 16 vCPUs (AMD EPYC, Intel Xeon).", "r²SCAN response to a field in VASP, 2 runs (100 atoms): 4,506 to 9,052 s each on 16 vCPUs (AMD EPYC).", "r²SCAN+rVV10 force constants in VASP (100 atoms): 1,044 s on 16 vCPUs (AMD EPYC)."]}